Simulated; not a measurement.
{"formula": "InRh4S8", "space_group": "F-43m", "property": "Bader charges", "method": {"name": "r²SCAN, with Bader's analysis of the density", "program": "our DFT code", "known_error": "In our tests on over 100 crystals, our DFT code's and VASP's mean charges of an element differed by 0.01 e in the median, and by about 0.3 e at most, in perchlorates, where our DFT code's match a calculation with all the electrons."}, "notes": ["Sites are numbered by element in the order of the structure's list, and are given only where an element's atoms differ by 0.05 e or more.", "A Bader charge is not an oxidation state: in a salt it's usually smaller, and in an alloy it also counts how the atoms share the space.", "Our own script averages the atoms' charges, and gives any maximum of the density on a bond between two like atoms of a non-metal or metalloid to those atoms.", "Electrons between the atoms, as in an electride, count as an atom's unless the density has a maximum there."], "structure": {"cell": {"a": 10.101}, "sites": [["In", "4a", 0, 0, 0], ["Rh", "16e", 0.3792, 0.3792, 0.3792], ["S", "16e", 0.1411, 0.1411, 0.1411], ["S", "16e", 0.6104, 0.6104, 0.6104]], "relaxed_in": "r²SCAN", "starting_structure": "a calculated one from the Alexandria database"}, "values": {"mean_charges_e": {"In": 1.29, "Rh": 0.63, "S": -0.48}, "charges_of_unlike_sites_e": {"S1": -0.61, "S2": -0.35}, "mean_basin_volumes_Å3": {"In": 19.9, "Rh": 14.2, "S": 22.6}}, "ground_state": {"method": "r²SCAN", "program": "our DFT code", "energy_above_hull_meV_per_atom": 46, "magnetic_order": "none"}, "notes_on_the_results": {"notes": ["The remaining notes are on the crystal's structure and ground state.", "The ground state's Fermi level lies less than 0.1 eV below a gap of about 0.9 eV, with 1 hole between them for every 13 atoms."]}, "run_times": {"this_property": ["Our DFT code, r²SCAN single point with Bader charges (13 atoms, 7×7×7 k-mesh): 26 s on 4 vCPUs (AMD EPYC)."]}}